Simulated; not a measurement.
{"material": "amorphous Zr₆₂Ni₂₁Cu₁₇", "nominal_atomic_percent": {"Cu": 17.0, "Ni": 21.0, "Zr": 62.0}, "how_its_cells_were_made": "The learned potential PET-MAD-S 1.6 cooled 6 melts of about 100 atoms (starting temperature 1800 to 2100 K) at 14 to 17 K/ps, with its pressure corrected to DFT's, to 45% of their starting temperature, and then to 300 K in a few ps. VASP, in r²SCAN at one k-point, without spin, then relaxed each glass's atoms and volume at 0 K. So fast a quench leaves more disorder than a real glass has, and the composition may really crystallise or unmix.", "cell": "Number 5 of 6. One cell's values scatter about the glass's.", "atoms_in_the_cell": {"Cu": 18, "Ni": 21, "Zr": 63}, "structure": {"method": "A learned potential's quench, relaxed in r²SCAN by VASP.", "cubic_cell_side_angstrom": 12.351, "positions_angstrom": {"Cu": [[11.12, 11.7, 0.04], [4.85, 1.7, 2.54], [11.71, 8.14, 8.39], [4.45, 4.14, 7.37], [7.46, 12.3, 11.27], [4.99, 9.73, 8.22], [2.46, 9.25, 3.21], [10.17, 5.33, 6.47], [8.67, 3.19, 1.25], [5.82, 10.68, 12.23], [10.26, 9.19, 10.44], [10.98, 10.85, 2.54], [2.78, 6.62, 10.96], [6.49, 4.3, 9.08], [1.31, 11.42, 12.0], [0.36, 9.62, 6.79], [1.7, 8.82, 11.31], [7.57, 5.86, 7.39]], "Ni": [[11.33, 11.14, 5.13], [2.26, 2.76, 8.18], [6.15, 10.15, 4.81], [10.44, 1.59, 8.79], [2.44, 2.05, 1.91], [1.64, 1.41, 6.41], [6.97, 6.99, 9.98], [11.86, 0.52, 10.47], [3.01, 10.71, 10.4], [10.93, 2.88, 2.19], [4.45, 11.49, 5.91], [6.9, 10.01, 2.37], [3.06, 6.32, 6.73], [7.33, 8.14, 4.15], [11.51, 6.83, 1.56], [9.53, 5.21, 2.33], [4.32, 3.03, 0.5], [4.92, 3.05, 4.92], [10.39, 5.05, 10.45], [4.28, 6.96, 0.81], [11.74, 5.47, 8.44]], "Zr": [[0.96, 3.91, 2.68], [3.37, 9.68, 0.78], [5.1, 6.63, 8.31], [3.73, 0.51, 0.29], [4.47, 1.42, 7.11], [2.72, 11.23, 7.86], [9.39, 0.96, 6.4], [11.28, 4.54, 0.35], [9.51, 11.75, 9.72], [0.47, 6.69, 6.47], [1.99, 0.86, 9.92], [5.13, 12.12, 9.89], [4.51, 8.65, 10.52], [2.11, 4.0, 12.01], [0.18, 10.39, 9.79], [5.08, 5.35, 11.46], [12.16, 0.12, 7.5], [0.26, 1.57, 0.53], [4.41, 11.18, 3.22], [8.06, 4.87, 11.18], [6.6, 8.15, 0.25], [1.68, 6.74, 1.12], [9.39, 3.76, 8.45], [7.16, 5.83, 1.77], [6.82, 3.3, 3.19], [1.34, 11.68, 2.33], [3.95, 4.61, 2.49], [10.06, 10.15, 7.43], [7.46, 9.52, 9.9], [11.42, 5.86, 3.96], [12.05, 3.31, 6.72], [7.3, 1.62, 8.84], [12.25, 8.89, 3.93], [9.43, 7.03, 8.91], [9.63, 1.9, 11.43], [9.65, 3.19, 4.42], [8.7, 10.7, 4.36], [12.23, 3.15, 9.88], [2.2, 8.26, 8.55], [6.91, 11.43, 7.19], [10.02, 8.01, 5.75], [6.65, 0.72, 4.63], [8.26, 5.84, 4.71], [7.02, 3.38, 6.37], [5.24, 5.87, 5.19], [2.4, 6.72, 4.03], [6.76, 0.14, 1.57], [12.32, 6.84, 10.69], [9.49, 7.25, 12.19], [9.66, 0.76, 2.27], [2.13, 5.13, 8.82], [5.06, 7.97, 3.01], [3.96, 8.8, 5.89], [6.56, 2.48, 11.98], [8.85, 10.41, 0.53], [2.95, 1.36, 4.32], [7.13, 8.48, 6.7], [4.32, 2.82, 9.92], [12.04, 1.19, 4.31], [2.51, 4.09, 5.52], [9.39, 8.13, 2.66], [1.74, 11.1, 5.19], [11.93, 9.16, 0.65]]}}, "density": {"method": "The volume that VASP's r²SCAN gave after the learned potential's quench.", "known_error": "Against 31 measured amorphous metals it was 3% high on average, and its root-mean-square error in a change was 9%.", "g_per_cm3": 7.16}, "resistivity": {"method": "Calculated by the Kubo–Greenwood formula, in r²SCAN without spin, by our plane-wave PAW DFT code, at 500 eV on a shifted 3×3×3 mesh. The formula's delta function is broadened to a half-width of 0.1 eV at 1/e of its height. The conductivity is averaged over the axes. The structure is VASP's relaxed one, with no thermal motion, so the temperature enters only by the Fermi function. Spin–orbit coupling, localisation beyond the cell, and a real sample's impurities, voids and surfaces are left out.", "known_error": "It narrowly missed our bar on 93 measured amorphous metals with under 40% of Mn, Fe and Co. It was about 10% low on average, and the root-mean-square error of the logarithm was 26% (32% among films), against 53% for one constant. By a split made afterwards, the 71 that are based on transition metals give 21% against 28%, with 83% of clearly different pairs in the right order, where our bar is 85%. All ten that measure over 300 µΩ cm came out at 0.4 to 0.7 of that. Only one of the 93 held nitrogen, and none was a boride or phosphide of an early transition metal.", "at_300_k_microohm_cm": 167.0, "at_other_broadenings_microohm_cm": {"0.05 eV": 170.0, "0.2 eV": 161.0, "0.4 eV": 155.0}, "notes_on_the_results": {"cautions": ["Among the checked alloys that were calculated at 100 to 200 µΩ cm, one constant did as well as this method (22%), so a small difference from another such alloy may not be real."]}}, "density_of_states": {"method": "Our sums over the same levels, in r²SCAN without spin, by our plane-wave PAW DFT code, each broadened by exp(−x²/s²) with s = 0.15 eV, and counting both spins.", "known_error": "It wasn't checked against measurements. A measured Sommerfeld coefficient is larger than the bare one, by the electrons' coupling to vibrations and spins.", "at_the_fermi_level_per_ev_and_atom": 0.94}, "run_times": ["r²SCAN ground state and Kubo–Greenwood sums in our DFT code (102 atoms): 387 s on 16 vCPUs (AMD EPYC)."]}